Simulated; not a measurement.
{"step": "TiCl4* + Al* → TiCl3* + AlCl*", "covered_by": "Al*, 24 in the cell, or 17.1 a nm²", "face": "Al₃Ti(110)", "about": "Part of a network of reactions for the thermal atomic layer deposition of Al3Ti on itself. The slab was cut from the crystal at rev-vdW-DF2's lattice (a = 3.833, c = 8.610 Å), and is 8.1 Å thick, with its lowest 57% of atoms held and Al outermost. In rev-vdW-DF2 it had the lowest surface energy of 23 endings of 9 low-index faces that aren't polar, each in its smallest cell, at chemical potentials midway between those of the film's equilibria with its two neighbouring solids. In rev-vdW-DF2's tests of this slab with Cl, CO and an adatom, a finer k-mesh than the energies' moved an energy of adsorption by up to 0.03 eV (1.9%), a wider cell (where the site was the same) by 0.007 eV (0.5%), and more held layers by 0.07 eV (4.5%), where the percentages are of those energies' mean size.", "method": "Plane-wave PAW DFT in our DFT code. rev-vdW-DF2 made the structures and vibrations, from starts that learned potentials proposed, and r²SCAN+rVV10, optB88-vdW and RPBE are single points on those structures. optB88-vdW is close kin to rev-vdW-DF2, so their agreement shows little. RPBE has no dispersion, so it binds large fragments too weakly, to the slab and to each other. A star marks what is adsorbed. Energies are electronic, with no zero-point energy unless they say so. PET-MAD ran with D3 dispersion. The slab is Al66Ti18, with its lowest 48 atoms held, in a cell of 1.40 nm² by 30 Å, with a dipole correction. Its k-mesh is 2×2 shifted for structures and 3×3 shifted for energies, which are extrapolated from a Gaussian smearing of 0.2 eV. Each energy had a search for lower electronic states. rev-vdW-DF2's also tested for a magnet, and the other methods have spin only where it found one. In a bond or a structure the slab's atoms are marked (s) and the layer's (l), and z is from the slab's highest atom under the layer alone. Atoms count as bonded within 1.22 times the sum of their covalent radii plus 0.1 Å, and hollows of different stacking aren't told apart. Wavenumbers are with the slab held still, so by the reduced mass the stretch of a bond to one of its atoms is too low, by up to about half where that atom is much the lighter. The layer is held still too, so the stretch of a heavy atom's bond to one of its light atoms can be several times too low. The layer serves as the surface. Its atoms stay near their places in the lowest arrangement found in which all touch the slab, and none of the slab's moves by over about 1.8 Å. Each energy is taken against that layer alone. Whatever the equation names is added to the whole layer. Whether such a layer would form, or last at a process's temperature, isn't tested here. Each reactant and product is at its lowest found, in a cell of its own with the whole layer. But TiCl4* was sought by landing the free molecule, so a lower form may lie behind a barrier. A path may pass through such a form, and the values still count from the given one.", "the_layer_alone_in_rev-vdW-DF2": {"copies_by_their_bonds": {"Al to 1 Al": 12, "Al to 5 Al": 6, "Al to 4 Al and 1 Ti": 6}, "contacts_of_bonding_length_between_copies": {"Al–Al": 72}}, "search": "The learned potential PET-MAD began 18 scans and 40 guesses with the bonds half made, and refined the lowest. DFT tried 2 of its lowest paths, and a lower one may exist. Moves between sites are taken to be faster than the step.", "known_errors": ["Against 15 barriers of small molecules on Ru, Rh, Ir and NiAl, derived from measurements (three are those of functionals that match molecular beams, one of them RPBE), the mean absolute error was 0.41 eV (46% of the mean size) in rev-vdW-DF2, 0.50 (55%) in r²SCAN+rVV10, 0.35 (39%) in optB88-vdW and 0.16 (18%) in RPBE. On average rev-vdW-DF2 put the 7 from the gas 0.56 eV (77%) too low, the 5 splittings on the surface 0.29 eV (31%) too low and the 3 recombinations 0.28 eV (22%) too high. In rev-vdW-DF2, 29 differences between them of over 0.2 eV (0.87 on average) were 58% off, and 86% had the right sign. So rev-vdW-DF2 missed our pass mark (0.2 eV and 25%, with differences under 50% off and 85% right in sign). RPBE met it. Trends between faces are barely tested. No measured case had a halogen, a precursor or a large ligand, or was on Mo or a silicide.", "In all 26 whole reactions that were checked against tabulated enthalpies (of metal halides, carbonyls and RuO₄), all four methods put the way from the gaseous precursor to the film too far uphill, by a mean 1.6 to 1.9 eV a molecule (47% to 57% of the mean size). Their spread doesn't show this error, and how it's shared among the steps is unknown.", "That check is of clean faces. Among spectators only two values were checked, water's binding among O on Ru and CO's barrier to burning among O on Rh (with 0.44 of a layer, against the measured 0.5), and the mean absolute error was 0.18 eV (20% of the mean size) in rev-vdW-DF2, 0.33 (37%) in r²SCAN+rVV10, 0.18 (21%) in optB88-vdW and 0.27 (30%) in RPBE. These are too few for a pass.", "A lower arrangement may exist. A fragment that is no step's reactant has seldom had such a start.", "Of 161 random states and tops on covered faces, a search twice as long from another seed found one lower by over 0.1 eV for 29 (18%), by 1.12 eV at most, and only a higher one for 25. It found one for 1 of the 2 that had none.", "In 14 random cases with no spin in the narrower cells, VASP's r²SCAN+rVV10 gave the saddles' heights over their two ends within 0.008 eV of this program's on average (1.0% of their mean size), and 0.04 eV at worst."], "outcome": "On the lowest proposed path DFT couldn't converge this step's saddle, so the barrier is only an estimate, which may be too high or too low. The top is no stationary point: DFT relaxed it with its reacting coordinates held where PET-MAD's path was highest, and with springs on any other bond within the adsorbate that was about to part. Its distances from the slab were held too, as a first relaxation slid away from that point or was otherwise unsound. ", "top_above_the_reactants_eV": {"clean": {"rev-vdW-DF2": 0.75, "r²SCAN+rVV10": 0.77, "optB88-vdW": 0.76, "RPBE": 0.82}}, "in_rev-vdW-DF2": {"apart": {"TiCl4*": "no bond to the slab", "Al*": "Al to 6 Al"}, "at_the_top": {"bonds_to_the_slab_Å": {"Al6–Al(l)": [2.65, 2.67, 2.7, 2.76, 2.78]}, "own_bonds_Å": {"Ti1–Cl2": 2.19, "Ti1–Cl3": 2.22, "Ti1–Cl4": 2.23, "Ti1–Cl5": 2.23}, "bader_charge_e": -0.33, "bader_charges_e": {"Ti1": 1.84, "Cl2": -0.51, "Cl3": -0.58, "Cl4": -0.58, "Cl5": -0.59, "Al6": 0.09}, "work_function_eV": {"the_layer_alone": 4.32, "with_it": 4.8}, "moment_of_the_cell_μB": 0.34, "wavenumbers_cm-1": "29i 9 15 17 24 40 81 92 94 116 120 132 199 224 311 431 436 463", "structure_Å": "Ti1 0.00 0.00 6.85; Cl2 -0.63 -0.28 8.93; Cl3 1.87 1.19 6.83; Cl4 0.36 -2.01 5.97; Cl5 -1.58 1.14 5.78; Al6 1.97 1.55 3.86; Al(l) 0.75 -0.62 2.89; Al(l) 0.78 3.77 2.90; Al(l) 3.59 -0.45 2.86; Al(l) 3.60 3.58 2.88; Al(l) 2.28 1.59 1.23"}}, "notes": ["The equation's Al* is a further atom on the whole layer, which is often bound more weakly than the layer's own, and its coverage isn't the layer's. Handing the same piece to the layer's own atoms is another step, the plain splitting.", "TiCl4* is bound differently on the clean face (Ti to 4 Al and 1 Ti; Cl to 1 Al (×4)), so the two faces' values are of unlike states.", "TiCl4* is taken as it lands from the gas, with no full bond from its Ti to the slab. A form with one may be much lower, and may be the one in which it lands on another face.", "The two faces' tops are bound in unlike ways, so their difference includes a change of path.", "Where a top lies below the reactants or the products, the barrier is only the rise to the higher of those."], "doubts": ["Some of these results are doubtful; see the notes after them."], "notes_on_the_results": {"doubts": ["TiCl4* has no bond to the surface, but a Bader charge of -0.42 e in rev-vdW-DF2. The energy of such a transfer of charge depends on the cell's area, and these functionals tend to overstate it.", "Al* moves an atom of the slab or the layer by 1.48 Å, so it doesn't simply lie on the face as that was cut."]}, "run_times": ["a search for a fragment's layers with the learned potential PET-MAD (114 atoms): 1,811 s on 16 vCPUs (AMD EPYC).", "anneals by molecular dynamics, and relaxations with a learned potential, and not DFT (108 atoms): 63 s on one shared H100.", "relaxations with a learned potential, and not DFT (108 atoms): 2 s on one shared H100.", "rev-vdW-DF2 relaxation of a slab in our DFT code, 4 runs (108 atoms): 49 to 128 s each on 16 vCPUs (AMD EPYC).", "rev-vdW-DF2 single point on a slab in our DFT code, with a search for lower electronic states, 3 runs (108 atoms): 25 to 234 s each on 16 vCPUs (AMD EPYC).", "a search for a fragment's poses with the learned potential PET-MAD (113 atoms): 440 s on 16 vCPUs (AMD EPYC).", "a search for a step's saddles with the learned potential PET-MAD (114 atoms): 2,076 s on 16 vCPUs (AMD EPYC).", "rev-vdW-DF2 search for a saddle and its ends in our DFT code, with the learned potential PET-MAD choosing the steps (114 atoms): 19,789 s on 16 vCPUs (Intel Xeon).", "r²SCAN+rVV10 single point on a slab in our DFT code, with a search for lower electronic states (108 atoms): 122 s on 16 vCPUs (AMD EPYC).", "optB88-vdW single point on a slab in our DFT code, with a search for lower electronic states (108 atoms): 81 s on 16 vCPUs (Intel Xeon).", "RPBE single point on a slab in our DFT code, with a search for lower electronic states (108 atoms): 51 s on 16 vCPUs (Intel Xeon).", "rev-vdW-DF2 relaxation of a held top in our DFT code, with the learned potential PET-MAD choosing the steps (114 atoms): 728 s on 16 vCPUs (Intel Xeon).", "rev-vdW-DF2 single point on a slab in our DFT code, with a search for lower electronic states (114 atoms): 340 s on 32 vCPUs (Intel Xeon).", "r²SCAN+rVV10 single point on a slab in our DFT code, with a search for lower electronic states (114 atoms): 601 s on 32 vCPUs (AMD EPYC).", "optB88-vdW single point on a slab in our DFT code, with a search for lower electronic states (114 atoms): 300 s on 32 vCPUs (Intel Xeon).", "RPBE single point on a slab in our DFT code, with a search for lower electronic states (114 atoms): 162 s on 32 vCPUs (Intel Xeon).", "rev-vdW-DF2 force constants of an adsorbate by finite differences in our DFT code (114 atoms): 792 s on 16 vCPUs (AMD EPYC)."]}